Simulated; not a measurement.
{"formula": "K2Tl2Te2S", "space_group": "C2/m", "property": "orbital make-up of the electronic states", "method": {"name": "r²SCAN+rVV10, with Löwdin's projections of the states", "program": "our DFT code", "known_error": "In our tests on 61 crystals, our DFT code and VASP agreed within 0.05 eV on a centre and 1 point on a share nine times in ten, but another choice of orbitals often changes a share by 10 to 60% of itself, and typically moves a centre by 0.1 eV, or by 0.3 for an early metal's d and 0.7 for a metal's p."}, "notes": ["Our DFT code projects the states on free atoms' orbitals, made orthogonal by Löwdin's method, and our own script averages over energy, so counts and shares are approximate.", "A shell's centre is the mean energy of the middle 80% of its filled states, over all its element's atoms, and its marks are the means around their 10% and 90% points. Its count includes its share of the bonds, so a formally empty shell has one too.", "Energies are from the Fermi level, and states are counted down to −17 eV. A shell may have gaps between its marks, so its centre is a mean and needn't be a level. Weight in a distant band can pull a mark far out, and the centre too.", "Densities of states are of both spins, and are converged to about 5%, except beside narrow peaks and in dips. Those at the Fermi level are averaged over about 0.1 eV, so beside a steep edge they take in its tail.", "The empty d shell of K isn't projected on, though those of Ca, Sr and Ba are. So the other atoms' figures take in part of that weight, and can read up to about a fifth higher than they would beside one of those three.", "The rest of the states lies in shells that aren't named, such as most elements' outer s, or in no orbital, as between the atoms. Most metals' empty p shells aren't projected on, so their neighbours' counts and shares take in part of that weight.", "These states are calculated without spin–orbit coupling, which would split Te 5p and Tl 6p."], "caution": "The crystal's structure or ground state is in some doubt; see the notes after the results.", "structure": {"cell": {"a": 15.504, "b": 4.567, "c": 8.312, "beta": 121.44}, "sites": [["K", "4i", 0.464, 0, 0.2222], ["Tl", "4i", 0.1921, 0, 0.2754], ["Te", "4i", 0.1594, 0, 0.6256], ["S", "2a", 0, 0, 0]], "relaxed_in": "r²SCAN+rVV10", "starting_structure": "a calculated one from the Alexandria database"}, "values": {"filled_shells": {"K 3p": {"electrons_per_atom": 6.0, "centre_eV": -14.39, "lower_mark_eV": -14.5, "upper_mark_eV": -14.3}, "Tl 6s": {"electrons_per_atom": 1.6, "centre_eV": -5.65, "lower_mark_eV": -8.6, "upper_mark_eV": -0.9}, "Tl 6p": {"electrons_per_atom": 1.4, "centre_eV": null, "lower_mark_eV": null, "upper_mark_eV": -1.6}, "Te 5s": {"electrons_per_atom": 1.8, "centre_eV": -10.83, "lower_mark_eV": -12.1, "upper_mark_eV": -8.3}, "Te 5p": {"electrons_per_atom": 4.6, "centre_eV": -2.08, "lower_mark_eV": -4.6, "upper_mark_eV": -0.8}, "S 3p": {"electrons_per_atom": 4.9, "centre_eV": -2.37, "lower_mark_eV": -5.0, "upper_mark_eV": -1.5}}, "states_at_the_fermi_level_per_eV_per_atom": 0.034, "mean_states_per_eV_per_atom_in_ranges_from_the_fermi_level": {"−1.5 to 0 eV": 0.32, "−0.3 to 0 eV": 0.19, "0 to 0.3 eV": 0.048, "0 to 1.5 eV": 0.19}, "shares_at_the_fermi_level_percent": {"Te 5p": 63, "Tl 6s": 22, "Tl 6p": 5, "S 3p": 3, "Te 5s": 1, "the rest": 6}, "states_at_the_fermi_level_per_eV_per_atom_of_its_element": {"Tl 6s": 0.027, "Tl 6p": 0.007, "Te 5s": 0.001, "Te 5p": 0.076, "S 3p": 0.006}}, "ground_state": {"method": "r²SCAN+rVV10", "program": "our DFT code", "energy_above_hull_meV_per_atom": 62, "magnetic_order": "none"}, "notes_on_the_results": {"notes": ["Part of Tl 6p lies far down, among the s bands, which pull its lower mark down to −11.6 eV, and can pull its centre too, which comes out at −4.30 eV, so neither is given as a value.", "Within 1.5 eV of the Fermi level the density of states, per eV and atom and averaged over about 0.1 eV, is highest (1.34) at the lower end of that range. Within 1.5 eV of the Fermi level it is lowest (0.000) at the upper end of that range.", "The remaining notes are on the crystal's structure and ground state.", "The ground state's bands, in r²SCAN+rVV10, touch or overlap only slightly, and that functional can close a real gap."]}, "run_times": {"this_property": ["Our DFT code, r²SCAN+rVV10 single point with density of states (7 atoms, 7×7×7 k-mesh, 16×16×16 k-mesh for the density of states): 76 s on 16 vCPUs (Intel Xeon)."]}}